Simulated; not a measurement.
{"formula": "CeAgP4O12", "space_group": "P2_1/c", "property": "effective masses", "method": {"name": "r²SCAN+U without spin–orbit coupling or phonons, as the bare bands' conductivity masses, averaged over each edge's carriers at 300 K", "program": "The DFT code and BoltzTraP2 26.3.1"}, "notes": ["A carrier's mass is the harmonic mean over directions.", "The distance to the next band is the least at one k-point, among the states within 0.1 eV of the edge.", "A density-of-states mass is that of one band with both spins which would hold as many carriers.", "The moments are held in their order, which a real crystal may have lost at 300 K. Another order, even of nearly the same energy, can halve or double a heavy mass.", "Values are capped at 50 mₑ. A heavier mass is only rough, and the interpolation's noise can make it far too light.", "These masses can depend strongly on the U, and with the same U two codes differed by a quarter in one of our tests. Real carriers in such a crystal may hop as small polarons, which are left out.", "Coordinates of k are in the reciprocal axes of the conventional cell.", "The remaining notes are on the crystal's structure and ground state.", "In our tests on UO₂, CeO₂ and CeF₃, the gap in r²SCAN+U was about 1 to 3 eV too narrow (against the measured gaps in Chen and Kaltsoyannis, J. Phys. Chem. C 126, 11426, 2022; Lukens et al., Chemical Science, 2023; and Itoh et al., Journal of Luminescence, 2009).", "r²SCAN+U can choose the wrong magnetic order, or give one to a crystal that really has none."], "caution": "Some of these results are doubtful; see the notes after them.", "values": {"electron_mass_mₑ": "over 50", "electron_masses_by_direction_mₑ": {"at 13° from the normal to the ab plane": "over 50", "at 13° from a": "over 50", "along b": "over 50"}, "electron_density_of_states_mass_mₑ": 35, "effective_density_of_conduction_states_at_300_K_per_cm3": 5.1e+21, "conduction_bottom_at": "zone-boundary point k = (0.5, 0, 0)", "distance_to_the_next_conduction_band_of_its_spin_eV": 0.0, "distance_to_the_conduction_bottom_of_the_other_spin_eV": 0.6, "hole_mass_mₑ": "over 50", "hole_masses_by_direction_mₑ": {"at 21° from the normal to the bc plane": "over 50", "along [10−1]": "over 50", "along b": "over 50"}, "hole_density_of_states_mass_mₑ": 21, "effective_density_of_valence_states_at_300_K_per_cm3": 2.5e+21, "valence_top_at": "Γ", "distance_to_the_next_valence_band_of_its_spin_eV": 0.0, "distance_to_the_valence_top_of_the_other_spin_eV": 1.72}, "structure": {"cell": {"a": 7.295, "b": 13.208, "c": 12.349, "beta": 125.54}, "sites": [["Ag", "4e", 0.0641, 0.2256, 0.0668], ["Ce", "4e", 0.4608, 0.2155, 0.9757], ["P", "4e", 0.0069, 0.5985, 0.2553], ["P", "4e", 0.1184, 0.6142, 0.7371], ["P", "4e", 0.3396, 0.627, 0.1947], ["P", "4e", 0.4298, 0.0882, 0.6977], ["O", "4e", 0.0788, 0.5144, 0.7926], ["O", "4e", 0.0881, 0.1426, 0.8957], ["O", "4e", 0.0964, 0.6213, 0.1667], ["O", "4e", 0.1913, 0.6033, 0.4007], ["O", "4e", 0.1953, 0.1642, 0.2949], ["O", "4e", 0.2153, 0.6901, 0.8458], ["O", "4e", 0.3015, 0.579, 0.7128], ["O", "4e", 0.323, 0.71, 0.1074], ["O", "4e", 0.347, 0.1595, 0.5843], ["O", "4e", 0.3521, 0.5227, 0.1335], ["O", "4e", 0.3623, 0.1066, 0.7891], ["O", "4e", 0.481, 0.1311, 0.1597]], "relaxed_in": "r²SCAN+U (U = 1 eV on Ce)", "starting_structure": "a calculated one from the Materials Project"}, "ground_state": {"method": "r²SCAN+U", "program": "dft", "energy_above_hull_meV_per_atom": 0, "magnetic_order": "ferromagnetic", "kind_of_order_is_decided_in_this_method": false}, "notes_on_the_results": {"notes": ["The conduction band comes within 0.02 eV of its bottom at Γ too.", "Electrons, whose edge lies at the zone-boundary point k = (0.5, 0, 0): 650 mₑ at 13° from the normal to the ab plane, 1300 at 13° from a and 3000 along b, with a harmonic mean of 1100. Their band comes within 0.02 eV of that edge at Γ, where the gap counts as direct. Their density-of-states mass, that of one band with both spins which would hold as many carriers as all their valleys do, is 34.5 mₑ. Two bands of one spin meet at the edge, to within 5 meV. The other spin's edge lies about 0.60 eV higher.", "Holes, whose edge lies at Γ: 170 mₑ at 21° from the normal to the bc plane, 1100 along [10−1] and 1400 along b, with a harmonic mean of 400. Their density-of-states mass, that of one band with both spins which would hold as many carriers as all their valleys do, is 21.5 mₑ. Two bands of one spin meet at the edge, to within 5 meV. The other spin's edge lies about 1.72 eV lower.", "The gap of these bands, 2.03 eV, is well under HSE06's, 4.31, so their edges may be other states than the real ones, or have other shapes.", "The conduction band may be cerium's 4f, which r²SCAN misplaces.", "The interpolation failed our checks on a uniform k-mesh of 60 points, so these masses are from one of 1,152, with any finer points near the band edges.", "The remaining notes are on the crystal's structure and ground state.", "The magnetic order is undecided, since the lowest states are too close to rank with confidence."], "on_the_method": {"known_error": "We have no test on magnets or on bands as narrow as its electrons' and holes', whose masses depend strongly on the functional and the U, and whose real carriers often hop as small polarons."}}, "run_times": {"this_property": ["r²SCAN+U single point with band energies, 30 runs (72 atoms, 40 k-points, spin-polarised): from 3.7 min (bands at 1 k-point) to 39 min (bands at 160 k-points) on 16 vCPUs, summing to 10 h.", "BoltzTraP2, band interpolation and Boltzmann transport, 4 runs (72 atoms, 16 bands): from 3 s (22 irreducible k-points) to 7 s (135 irreducible k-points) on 4 vCPUs, summing to 19 s.", "Together these used 160 vCPU-hours."]}}